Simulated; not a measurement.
{"formula": "Mo2Ga", "space_group": "I4/mmm", "property": "optical response and colour of a metal", "method": {"name": "r²SCAN", "program": "dft", "known_error": "In our tests on 21 metals, its reflectance near 633 nm missed the measured one by 4 percentage points in the median, but by 19 to 28 in copper, TiN and AuAl₂, and in an earlier test by 38 in VN."}, "notes": ["The spectrum is that of independent particles, without local fields or spin–orbit coupling. The free electrons' damping isn't calculated, but taken as 0.1 eV. The transitions between bands are smeared by 0.1 eV, and their lifetimes, which would smooth peaks and dips, are left out.", "A reflectance is a flat surface's at normal incidence, and the colour is that of its mirror reflection in daylight. They and ε are means over polarisations. The film is free-standing and has that mean ε, and the sunlight is AM1.5G. The sphere is far smaller than the wavelength, and a value for a range is a mean over photon energy.", "The lowest plasmon is taken as the first energy at which ε₁ rises through zero with an ε₂ under 2, or under 5 if that zero is sharp. The strongest peak of energy loss can lie far higher. Over 8 eV ε₁ often grazes zero, so the plasmon can be many eV wide, and another zero could have counted. Its energy hasn't been tested against measurement."], "values": {"unscreened_plasma_energy_of_free_electrons_eV": 5.1, "least_unscreened_plasma_energy_over_polarisations_eV": 4.85, "polarisation_of_plasmon_and_onset": "along c", "lowest_plasmon_eV": 16.55, "interband_onset_eV": null, "reflectance_percent": {"450 nm": 55, "550 nm": 53, "633 nm": 51, "650 nm": 52}, "permittivity_at_633_nm": {"ε1": 13, "ε2": 26}, "interband_ε2": {"0.5 eV": 9.6, "0.75 eV": 12, "1 eV": 15, "1.25 eV": 22, "1.5 eV": 23, "2 eV": 25, "3 eV": 26, "5 eV": 15}, "colour_CIELAB": {"L*": 77, "a*": 0, "b*": -2, "C*": 2}, "sunlight_absorbed_by_an_opaque_piece_percent": 46, "daylight_through_a_10_nm_film_percent": 16, "width_of_hyperbolic_range_eV": 0.0, "absorption_of_a_small_sphere_in_water_um2_per_um3": {"400 to 700 nm": 7.2, "700 to 1350 nm": 4.3}, "mean_interband_ε2_from_800_to_2500_nm": 17}, "structure": {"cell": {"a": 3.248, "c": 8.687}, "sites": [["Mo", "4e", 0, 0, 0.3267], ["Ga", "2a", 0, 0, 0]], "relaxed_in": "r²SCAN", "starting_structure": "a calculated one from the Alexandria database"}, "ground_state": {"method": "r²SCAN", "program": "dft", "energy_above_hull_meV_per_atom": 102, "magnetic_order": "none"}, "notes_on_the_results": {"notes": ["The free electrons' plasma energy is 5.10 eV (4.9 across c and 5.6 along c). The plasmon is given for light polarised along c, where the crystal conducts best. That polarisation's ε₁ first rises through zero at 1.02 eV, but with an ε₂ of 13 that is too damped to count as a plasmon. The lowest zero that is sharp, or has little loss, is the plasmon at 16.55 eV.", "Up to 8 eV, the mean ε₂ of the transitions between bands has local peaks of 27 at 1.8 eV and 28 at 3.2 eV. For light polarised along c, the ε₂ of the transitions between bands is already over 1 at 0.3 eV, the lowest energy that is looked at, so no onset is given. A clear window, in which it stays under 1 just above the plasmon, is looked for only where the plasmon lies under 5 eV.", "At 633 nm, by axis, ε is 14 + 33i across c and 9.1 + 12i along c. Depending on the polarisation, it reflects 57% across c and 40% along c, a contrast of 17 points.", "Between 0.5 and 5 eV, a small sphere of it in water absorbs with its most prominent peak at 0.97 eV, where its cross-section for each volume is 4.7 μm² per μm³ and ε is −3.4 + 13i for the polarisation that absorbs most. By 5 eV that cross-section has risen further, to 34. The sphere's plasmon needs ε₁ near −3.5 and a small ε₂.", "From 3.11 eV to 3.77 eV, ε₁ is negative for one polarisation and positive for another, and that is the widest of several such stretches. But to count as hyperbolic it has to be larger in size than ε₂ in both, and no such range is 0.05 eV wide. Within that stretch it comes nearest at 3.36 eV, where ε is −5.0 + 22i across c and 18 + 33i along c."]}, "run_times": {"this_property": ["r²SCAN single point with independent-particle optics (3 atoms, 1,600 k-points, 800-point k-mesh for the optics, 48 bands, k·p interpolation between the k-points): 33 s on 4 vCPUs (Intel Xeon)."]}}